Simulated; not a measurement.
{"formula": "MnScO3", "space_group": "P2_1/c", "property": "infrared spectrum", "method": {"name": "r²SCAN+U (U = 1.7 eV on Mn), from the harmonic vibrations at Γ and the Born charges, with those charges from Berry phases, and with the electronic permittivity in HSE06", "program": "dft", "known_error": "In our tests of r²SCAN on 200 measured infrared and Raman lines of 41 crystals, half of the frequencies were within 1.6% and nine in ten within 7%, soft ones worst, but no intensity was compared with a measurement; none of those tests was on a magnet."}, "notes": ["In our tests HSE06's electronic permittivity was 5% below the measured one in MnO, and 7 to 25% below PBEsol+U's in four oxides.", "By symmetry, the optical modes are 12Ag + 12Bg, seen in Raman spectra alone; and 17Au + 16Bu, seen in infrared spectra alone.", "Only a few kinds of bond are examined in naming a mode's motion, so it may also stretch others.", "The lines are at their harmonic, transverse frequencies. Stability away from Γ wasn't calculated. Intensities are areas, averaged over directions and for a mole of the formula as it's written. A relative one has the largest as 100, and is null where symmetry forbids the line. Brackets give the direction of the field that is absorbed. Only the main shares of the kinetic energy are given.", "The remaining notes are on the crystal's structure and ground state.", "A real form can lie above another if it is made at high pressure or temperature. DFT can also misrank two forms, as r²SCAN puts rutile above anatase, and hcp Co above bcc.", "In our tests on oxides, the gap in r²SCAN with a U missed measured ones by 0.5 eV on average, and was about as often too wide as too narrow.", "r²SCAN+U can choose the wrong magnetic order, or give one to a crystal that really has none."], "caution": "Some of these results are doubtful; see the notes after them.", "values": {"infrared_active_lines": 33, "strongest_line_cm-1": 476, "its_intensity_km_per_mol": 869, "total_intensity_km_per_mol": 4983, "highest_polar_longitudinal_frequency_cm-1": 766, "lines": [{"frequency_cm-1": 100, "symmetry": "Bu (⊥ b)", "relative_intensity": 28, "raman_active": false, "kinetic_energy": "O 53%, Mn 30%, Sc 18%"}, {"frequency_cm-1": 119, "symmetry": "Au (∥ b)", "relative_intensity": 4, "raman_active": false, "kinetic_energy": "Mn 60%, O 31%"}, {"frequency_cm-1": 131, "symmetry": "Ag", "relative_intensity": null, "raman_active": true, "kinetic_energy": "Sc 61%, O 39%"}, {"frequency_cm-1": 143, "symmetry": "Au (∥ b)", "relative_intensity": 3, "raman_active": false, "kinetic_energy": "Mn 46%, Sc 29%, O 25%"}, {"frequency_cm-1": 155, "symmetry": "Bu (⊥ b)", "relative_intensity": 3, "raman_active": false, "kinetic_energy": "Mn 72%, Sc 17%"}, {"frequency_cm-1": 177, "symmetry": "Au (∥ b)", "relative_intensity": 3, "raman_active": false, "kinetic_energy": "Mn 46%, Sc 45%"}, {"frequency_cm-1": 183, "symmetry": "Bu (⊥ b)", "relative_intensity": 6, "raman_active": false, "kinetic_energy": "Mn 77%"}, {"frequency_cm-1": 187, "symmetry": "Bg", "relative_intensity": null, "raman_active": true, "kinetic_energy": "Sc 63%, O 37%"}, {"frequency_cm-1": 191, "symmetry": "Ag", "relative_intensity": null, "raman_active": true, "kinetic_energy": "Sc 60%, O 40%"}, {"frequency_cm-1": 193, "symmetry": "Au (∥ b)", "relative_intensity": 0, "raman_active": false, "kinetic_energy": "Mn 42%, O 32%, Sc 26%"}, {"frequency_cm-1": 207, "symmetry": "Bg", "relative_intensity": null, "raman_active": true, "kinetic_energy": "Sc 59%, O 41%"}, {"frequency_cm-1": 228, "symmetry": "Au (∥ b)", "relative_intensity": 1, "raman_active": false, "kinetic_energy": "Mn 58%, Sc 29%"}, {"frequency_cm-1": 235, "symmetry": "Ag", "relative_intensity": null, "raman_active": true, "kinetic_energy": "O 66%, Sc 34%"}, {"frequency_cm-1": 236, "symmetry": "Bu (⊥ b)", "relative_intensity": 23, "raman_active": false, "kinetic_energy": "Mn 41%, Sc 38%, O 21%"}, {"frequency_cm-1": 253, "symmetry": "Au (∥ b)", "relative_intensity": 2, "raman_active": false, "kinetic_energy": "Mn 51%, Sc 28%, O 21%"}, {"frequency_cm-1": 262, "symmetry": "Bu (⊥ b)", "relative_intensity": 22, "raman_active": false, "kinetic_energy": "Sc 49%, Mn 36%"}, {"frequency_cm-1": 265, "symmetry": "Bg", "relative_intensity": null, "raman_active": true, "kinetic_energy": "O 57%, Sc 43%"}, {"frequency_cm-1": 287, "symmetry": "Au (∥ b)", "relative_intensity": 9, "raman_active": false, "kinetic_energy": "O 78%, Mn 21%"}, {"frequency_cm-1": 292, "symmetry": "Ag", "relative_intensity": null, "raman_active": true, "kinetic_energy": "Sc 81%, O 19%"}, {"frequency_cm-1": 298, "symmetry": "Au (∥ b)", "relative_intensity": 2, "raman_active": false, "kinetic_energy": "Mn 43%, O 43%"}, {"frequency_cm-1": 304, "symmetry": "Bu (⊥ b)", "relative_intensity": 51, "raman_active": false, "kinetic_energy": "O 57%, Mn 37%", "motion": "stretches Mn–O"}, {"frequency_cm-1": 312, "symmetry": "Bg", "relative_intensity": null, "raman_active": true, "kinetic_energy": "Sc 61%, O 39%"}, {"frequency_cm-1": 316, "symmetry": "Au (∥ b)", "relative_intensity": 37, "raman_active": false, "kinetic_energy": "O 54%, Sc 25%, Mn 21%"}, {"frequency_cm-1": 328, "symmetry": "Ag", "relative_intensity": null, "raman_active": true, "kinetic_energy": "O 96%"}, {"frequency_cm-1": 342, "symmetry": "Bg", "relative_intensity": null, "raman_active": true, "kinetic_energy": "O 78%, Sc 22%"}, {"frequency_cm-1": 347, "symmetry": "Bu (⊥ b)", "relative_intensity": 7, "raman_active": false, "kinetic_energy": "Mn 68%, O 19%"}, {"frequency_cm-1": 360, "symmetry": "Bu (⊥ b)", "relative_intensity": 6, "raman_active": false, "kinetic_energy": "O 55%, Sc 29%, Mn 16%"}, {"frequency_cm-1": 364, "symmetry": "Ag", "relative_intensity": null, "raman_active": true, "kinetic_energy": "O 55%, Sc 45%"}, {"frequency_cm-1": 372, "symmetry": "Bg", "relative_intensity": null, "raman_active": true, "kinetic_energy": "O 97%"}, {"frequency_cm-1": 373, "symmetry": "Bu (⊥ b)", "relative_intensity": 7, "raman_active": false, "kinetic_energy": "O 43%, Mn 38%, Sc 18%"}, {"frequency_cm-1": 373, "symmetry": "Au (∥ b)", "relative_intensity": 3, "raman_active": false, "kinetic_energy": "O 67%, Mn 25%"}, {"frequency_cm-1": 393, "symmetry": "Bg", "relative_intensity": null, "raman_active": true, "kinetic_energy": "O 85%, Sc 15%"}, {"frequency_cm-1": 394, "symmetry": "Bu (⊥ b)", "relative_intensity": 21, "raman_active": false, "kinetic_energy": "O 85%"}, {"frequency_cm-1": 402, "symmetry": "Au (∥ b)", "relative_intensity": 0, "raman_active": false, "kinetic_energy": "Mn 38%, Sc 37%, O 25%"}, {"frequency_cm-1": 404, "symmetry": "Ag", "relative_intensity": null, "raman_active": true, "kinetic_energy": "O 98%", "motion": "stretches Mn–O"}, {"frequency_cm-1": 442, "symmetry": "Au (∥ b)", "relative_intensity": 3, "raman_active": false, "kinetic_energy": "O 71%, Mn 23%"}, {"frequency_cm-1": 445, "symmetry": "Ag", "relative_intensity": null, "raman_active": true, "kinetic_energy": "O 92%"}, {"frequency_cm-1": 452, "symmetry": "Bg", "relative_intensity": null, "raman_active": true, "kinetic_energy": "O 85%", "motion": "stretches Mn–O"}, {"frequency_cm-1": 461, "symmetry": "Bu (⊥ b)", "relative_intensity": 30, "raman_active": false, "kinetic_energy": "O 54%, Mn 33%"}, {"frequency_cm-1": 476, "symmetry": "Au (∥ b)", "relative_intensity": 100, "raman_active": false, "kinetic_energy": "O 80%", "motion": "stretches Mn–O"}, {"frequency_cm-1": 480, "symmetry": "Ag", "relative_intensity": null, "raman_active": true, "kinetic_energy": "O 97%"}, {"frequency_cm-1": 487, "symmetry": "Bu (⊥ b)", "relative_intensity": 83, "raman_active": false, "kinetic_energy": "O 81%", "motion": "stretches Mn–O"}, {"frequency_cm-1": 513, "symmetry": "Ag", "relative_intensity": null, "raman_active": true, "kinetic_energy": "O 99%"}, {"frequency_cm-1": 521, "symmetry": "Au (∥ b)", "relative_intensity": 5, "raman_active": false, "kinetic_energy": "O 86%"}, {"frequency_cm-1": 527, "symmetry": "Bu (⊥ b)", "relative_intensity": 50, "raman_active": false, "kinetic_energy": "O 77%, Mn 23%", "motion": "stretches Mn–O"}, {"frequency_cm-1": 527, "symmetry": "Bg", "relative_intensity": null, "raman_active": true, "kinetic_energy": "O 96%"}, {"frequency_cm-1": 540, "symmetry": "Ag", "relative_intensity": null, "raman_active": true, "kinetic_energy": "O 99%", "motion": "stretches Mn–O"}, {"frequency_cm-1": 557, "symmetry": "Au (∥ b)", "relative_intensity": 10, "raman_active": false, "kinetic_energy": "O 67%, Mn 29%", "motion": "stretches Mn–O"}, {"frequency_cm-1": 574, "symmetry": "Bu (⊥ b)", "relative_intensity": 6, "raman_active": false, "kinetic_energy": "O 76%, Mn 22%", "motion": "stretches Mn–O"}, {"frequency_cm-1": 589, "symmetry": "Bg", "relative_intensity": null, "raman_active": true, "kinetic_energy": "O 93%"}, {"frequency_cm-1": 592, "symmetry": "Au (∥ b)", "relative_intensity": 18, "raman_active": false, "kinetic_energy": "O 91%", "motion": "stretches Mn–O"}, {"frequency_cm-1": 595, "symmetry": "Bu (⊥ b)", "relative_intensity": 8, "raman_active": false, "kinetic_energy": "O 89%", "motion": "stretches Mn–O"}, {"frequency_cm-1": 611, "symmetry": "Bg", "relative_intensity": null, "raman_active": true, "kinetic_energy": "O 94%", "motion": "stretches Mn–O"}, {"frequency_cm-1": 617, "symmetry": "Bu (⊥ b)", "relative_intensity": 22, "raman_active": false, "kinetic_energy": "O 91%", "motion": "stretches Mn–O"}, {"frequency_cm-1": 620, "symmetry": "Ag", "relative_intensity": null, "raman_active": true, "kinetic_energy": "O 100%", "motion": "stretches Mn–O"}, {"frequency_cm-1": 628, "symmetry": "Au (∥ b)", "relative_intensity": 0, "raman_active": false, "kinetic_energy": "O 75%, Mn 25%", "motion": "stretches Mn–O"}, {"frequency_cm-1": 634, "symmetry": "Bg", "relative_intensity": null, "raman_active": true, "kinetic_energy": "O 96%", "motion": "stretches Mn–O"}]}, "structure": {"cell": {"a": 5.058, "b": 5.372, "c": 8.958, "beta": 120.02}, "sites": [["Mn", "2a", 0, 0, 0], ["Mn", "2d", 0.5, 0, 0.5], ["Sc", "4e", 0.205, 0.0726, 0.73], ["O", "4e", 0.1299, 0.1879, 0.4485], ["O", "4e", 0.197, 0.6804, 0.4016], ["O", "4e", 0.4239, 0.0758, 0.2732]], "relaxed_in": "r²SCAN+U (U = 1.7 eV on Mn)", "starting_structure": "a calculated one from the Materials Project"}, "ground_state": {"method": "r²SCAN+U", "program": "dft", "energy_above_hull_meV_per_atom": 51, "magnetic_order": "ferromagnetic", "kind_of_order_is_decided_in_this_method": false}, "notes_on_the_results": {"notes": ["The second strongest line, at 487 cm⁻¹, is 83% as strong as the strongest, so a small error could make them change places.", "The Born charges, as means over directions and each element's atoms, are 3.32 for Mn, 3.91 for Sc and −2.41 for O. A line's dipole needn't follow from the mean Born charges, since their principal values run from 2.28 to 3.97 for Mn and from −3.23 to −1.62 for O.", "The remaining notes are on the crystal's structure and ground state.", "The crystal lies 51 meV per atom above another structure of this formula, one from the Materials Project in space group P6_3cm.", "The magnetic order is undecided, since the lowest states are too close to rank with confidence.", "The gap depends on the order: in r²SCAN+U and on the same k-points, another state, with opposed spins and no net moment, has a gap that is 0.35 eV wider."]}, "run_times": {"this_property": ["r²SCAN+U finite-difference Γ-point phonons with their ground state (20 atoms, 120 k-points, spin-polarised): 21 min on 16 vCPUs (AMD EPYC).", "r²SCAN+U single point with Berry-phase polarisation, 31 runs (20 atoms, 280 k-points, spin-polarised): 2.7 to 6.8 min each on 16 vCPUs (AMD EPYC), summing to 2.1 h.", "HSE06 single point (20 atoms, 40 k-points, spin-polarised): 3.0 min on 16 vCPUs (AMD EPYC).", "HSE06 DFPT permittivity and Born charges with their ground state (20 atoms, 40 k-points, spin-polarised): 13 min on 32 vCPUs (AMD EPYC).", "Together these used 47 vCPU-hours."]}}